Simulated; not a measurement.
{"formula": "BaTiO3", "space_group": "R3m", "property": "a dopant's or impurity's charge states, levels and formation energy", "of": {"defect": "Pd on Ti's site"}, "series": ["Guests on Ti's site in BaTiO3 (R3m)", "Pd on Ti's site in different crystals"], "results": {"r²SCAN": {"method": {"name": "r²SCAN supercell at one k-point, searched from several starting structures in PBEsol, corrected for its size, and set against HSE06's band edges", "program": "VASP 6.6.1 for the supercells and the alignment of the band edges, and our DFT code for the host's permittivities, gap in HSE06 and competing phases, with our own scripts for the search, the relaxations and the size correction", "known_error": "As it's run here, against 33 measured levels of 4d and 5d metals on a site (21 in Si or Ge), this method was 0.18 eV off on average, or 14% of the gap (35% at worst), and mostly too high, where guessing mid-gap is 26% off. Any that it didn't find in the gap (5) count as at its edge. That passed our mark. The tests of the method as it's run here weren't blind: the calculation, and our rules for which values count, were refined after results on those cases had been seen, though nothing was fitted to them. Formation energies were checked only for 8 interstitial 3d metals in Si, and were 0.43 eV (16%) from measured ones on average, and mostly too low.", "formation_energies": "They are VASP's, all raised by 0.12 eV, which is our DFT code's difference from it on single points at a charge of 0, each with its own elements. That is because VASP's PAW files here are lighter. At a charge of +2 the shifted energy still lies about 0.23 eV above our DFT code's."}, "values": {"host_band_gap_in_HSE06_eV": 3.96, "stable_charges": [1, 0, -1, -2, -3, -4], "further_charges_may_be_stable": true, "transition_levels": [{"charges": "+1/0", "above_valence_band_eV": 0.69, "below_conduction_band_eV": 3.27}, {"charges": "0/-1", "above_valence_band_eV": 2.08, "below_conduction_band_eV": 1.87}, {"charges": "-1/-2", "above_valence_band_eV": 2.1, "below_conduction_band_eV": 1.86}, {"charges": "-2/-3", "above_valence_band_eV": 3.48, "below_conduction_band_eV": 0.48}, {"charges": "-3/-4", "above_valence_band_eV": 3.85, "below_conduction_band_eV": 0.11}], "formation_energy_with_fermi_level_at_valence_band_top_eV": {"+1": -0.15, "0": 0.54, "-1": 2.63, "-2": 4.72, "-3": 8.2, "-4": 12.05}, "formation_energy_with_fermi_level_in_mid_gap_eV": 0.54, "growth_for_these_energies": {"favours_the_defect": "most", "chemical_potentials_from_elements_at_0_K_eV": {"Pd": -0.08, "Ti": -8.65}, "in_equilibrium_with": ["O₂ gas at 1000 K and 1 bar", "solid PdO from the Materials Project", "solid Ba₄PdTi₂O₁₀ (structure by analogy)"]}, "unpaired_electrons": {"+1": 1, "0": 0, "-1": 1, "-2": 2, "-3": 1, "-4": 0}, "capture_of_a_carrier": {"charge_before": -1, "captures": "hole", "zero_phonon_line_eV": 2.08, "relaxation_energy_eV": 0.84, "mean_phonon_energy_meV": 68, "huang_rhys_factor": 12.4, "classical_barrier_to_nonradiative_capture_eV": 0.46, "emission_peak_if_radiative_eV": 1.24, "emission_width_at_300_K_eV": 0.6}}, "bader_charges": {"method": "Bader's partition of r²SCAN's density in our DFT code, on VASP's structures and spins, in units of e. They are usually much smaller than formal charges.", "by_the_cell's_charge": {"+2": {"guest": 1.51, "atom_that_it_replaces": 2.3, "nearest_neighbours": [{"element": "O", "count": 6, "mean_charge": -1.15, "in_the_perfect_crystal": -1.29}]}, "+1": {"guest": 1.56, "atom_that_it_replaces": 2.3, "nearest_neighbours": [{"element": "O", "count": 6, "mean_charge": -1.13, "in_the_perfect_crystal": -1.29}]}, "0": {"guest": 1.49, "atom_that_it_replaces": 2.3, "nearest_neighbours": [{"element": "O", "count": 6, "mean_charge": -1.18, "in_the_perfect_crystal": -1.29}]}, "−1": {"guest": 1.29, "atom_that_it_replaces": 2.3, "nearest_neighbours": [{"element": "O", "count": 6, "mean_charge": -1.21, "in_the_perfect_crystal": -1.29}]}, "−2": {"guest": 1.08, "atom_that_it_replaces": 2.3, "nearest_neighbours": [{"element": "O", "count": 6, "mean_charge": -1.23, "in_the_perfect_crystal": -1.29}]}, "−3": {"guest": 0.78, "atom_that_it_replaces": 2.3, "nearest_neighbours": [{"element": "O", "count": 6, "mean_charge": -1.24, "in_the_perfect_crystal": -1.29}]}, "−4": {"guest": 0.54, "atom_that_it_replaces": 2.3, "nearest_neighbours": [{"element": "O", "count": 6, "mean_charge": -1.24, "in_the_perfect_crystal": -1.29}]}}}, "second_code": {"method": "Our DFT code repeated the stable states in r²SCAN as single points on VASP's structures and spins, with its own PAW files and its own energies of the elements. It then searched each for a lower electronic state, with the spin free and the atoms held. The structures, the band edges, any change in a larger supercell and any hydrogen-like estimate are taken from the first calculation, so those aren't checked.", "levels_above_valence_band": {"(+1/0)": {"VASP_eV": 0.69, "dft_eV": 0.72, "difference_as_percent_of_the_gap": 0.8}, "(0/−1)": {"VASP_eV": 2.08, "dft_eV": 2.11, "difference_as_percent_of_the_gap": 0.6}, "(−1/−2)": {"VASP_eV": 2.1, "dft_eV": 2.07, "difference_as_percent_of_the_gap": -0.8}, "(−2/−3)": {"VASP_eV": 3.48, "dft_eV": 3.46, "difference_as_percent_of_the_gap": -0.4}, "(−3/−4)": {"VASP_eV": 3.85, "dft_eV": 3.85, "difference_as_percent_of_the_gap": -0.1}}, "formation_energy_from_the_elements_in_mid_gap": {"VASP_eV": 8.99, "dft_eV": 9.1, "difference_as_percent": 1.3}, "search_by_charge": {"+2": "It found no state more than 0.05 eV lower.", "+1": "It found no state more than 0.05 eV lower.", "0": "It found no state more than 0.05 eV lower.", "−1": "It found no state more than 0.05 eV lower.", "−2": "It found no state more than 0.05 eV lower.", "−3": "It found no state more than 0.05 eV lower.", "−4": "It found no state more than 0.05 eV lower."}}, "g0w0": {"method": "Our DFT code ran G₀W₀ from r²SCAN, without spin–orbit coupling, on the host's own cell, with a k-mesh of 4×4×4, and on the defect's closed shells, with the supercell's 60 sites and one k-point. A closed shell's quasiparticle gives the level with the atoms held, and our own code corrects that for the cell's size, taking its charge as a point. VASP's energy of the relaxation that follows is added where an electron leaves, and subtracted where one arrives. A level that takes several electrons at once is the mean of its steps. These levels weren't converged in the cell's size or checked against measurements, and a d or f level can depend strongly on the functional from which G₀W₀ starts.", "host's_gap_eV": 4.08, "levels": {"(+1/0)": {"r²SCAN's_level_as_percent_of_HSE06's_gap": 17, "no_value_in_G₀W₀": "Some of the charge went to a band."}, "(0/−1)": {"r²SCAN's_level_as_percent_of_HSE06's_gap": 53, "G₀W₀'s_level_above_its_valence_band_eV": 2.03, "as_percent_of_its_gap": 50, "steps": [{"from_charge": 0, "to_charge": -1, "G₀W₀'s_level_with_the_atoms_held_eV": 3.1, "r²SCAN's_relaxation_energy_eV": 1.07}]}, "(−3/−4)": {"r²SCAN's_level_as_percent_of_HSE06's_gap": 97, "doubt": "Our DFT code warned of this quasiparticle, or it mixes several of r²SCAN's orbitals.", "G₀W₀'s_level_above_its_valence_band_eV": 4.13, "as_percent_of_its_gap": 101, "steps": [{"from_charge": -4, "to_charge": -3, "G₀W₀'s_level_with_the_atoms_held_eV": 3.76, "r²SCAN's_relaxation_energy_eV": 0.37}]}}}}, "HSE06": {"method": {"name": "HSE06 supercell at one k-point, with the atoms relaxed from where r²SCAN left them after a search in PBEsol, and corrected for its size", "program": "Our DFT code, after the semilocal runs in VASP 6.6.1, with our own scripts for the search, the relaxations and the size correction", "known_error": "As it's run here, against 33 measured levels of 4d and 5d metals on a site (21 in Si or Ge), this method was 0.12 eV off on average, or 10% of the gap (32% at worst), and mostly too high, where guessing mid-gap is 26% off. Any that it didn't find in the gap (6) count as at its edge. That passed our mark. The tests of the method as it's run here weren't blind: the calculation, and our rules for which values count, were refined after results on those cases had been seen, though nothing was fitted to them."}, "values": {"host_band_gap_eV": 4.16, "stable_charges": null, "transition_levels": [{"charges": "0/-2", "above_valence_band_eV": 1.86, "below_conduction_band_eV": 2.29}, {"charges": "-2/-3", "above_valence_band_eV": 3.36, "below_conduction_band_eV": 0.8}]}}, "DD-RSH-CAM": {"method": {"name": "DD-RSH-CAM supercell at one k-point, with the atoms relaxed from where r²SCAN left them after a search in PBEsol, and corrected for its size", "program": "Our DFT code, after the semilocal runs in VASP 6.6.1, with our own scripts for the search, the relaxations and the size correction", "known_error": "As it's run here, against 31 measured levels of 4d and 5d metals on a site (21 in Si or Ge), this method was 0.17 eV off on average, or 13% of the gap (32% at worst), and mostly too high, where guessing mid-gap is 25% off. Any that it didn't find in the gap (6) count as at its edge. That passed our mark. It gave no value for 2 more. The tests of the method as it's run here weren't blind: the calculation, and our rules for which values count, were refined after results on those cases had been seen, though nothing was fitted to them."}, "values": {"host_band_gap_eV": 5.19, "stable_charges": null, "transition_levels": [{"charges": "0/-2", "above_valence_band_eV": 2.02, "below_conduction_band_eV": 3.17}, {"charges": "-2/-3", "above_valence_band_eV": 3.97, "below_conduction_band_eV": 1.22}]}}}, "formation_energy_from_the_elements_in_mid_gap": {"about": "The guest comes from its element at 0 K, and any atom that it replaces returns to its own, so no compound limits their chemical potentials. The Fermi level is in the middle of HSE06's gap, and each method has its own lowest charge there. The elements have r²SCAN's structures and magnetic orders in each method, but for weak moments and moves worth under 0.05 eV, and any change that r²SCAN found in a larger supercell is added in each. Unless it's noted otherwise, the r²SCAN and rev-vdW-DF2 values are VASP's, shifted by our DFT code's difference from it on single points in r²SCAN. The HSE06 value comes from the same code and supercells as its levels, with no dispersion forces. The rev-vdW-DF2 value comes from single points in VASP on r²SCAN's structures and spins, at each charge within 0.5 eV of the lowest in r²SCAN. HSE06's and rev-vdW-DF2's formation energies haven't been checked against measurements. The charge in mid-gap is 0 in r²SCAN, −2 in HSE06, 0 in rev-vdW-DF2. HSE06's value rests on elemental Pd and Ti, and a hybrid is poorly suited to a metal with partly filled d bands.", "r²SCAN": {"program": "VASP, shifted towards our DFT code", "charge": 0, "energy_eV": 9.1}, "HSE06": {"program": "our DFT code", "charge": -2, "energy_eV": 8.96, "by_charge_with_fermi_level_at_valence_band_top_eV": {"0": 9.39, "−2": 13.12, "−3": 16.48}}, "rev-vdW-DF2": {"program": "VASP, shifted towards our DFT code", "charge": 0, "energy_eV": 8.74}, "agreement": {"on_the_sign": "they agree", "spread_eV": 0.36, "spread_as_percent_of_the_mean_size": 4}}, "explaining_quantities": {"about": "These are for the first supercell, and the charges that came out stable, except those whose energy is only an estimate. Each functional relaxes from the last one's structure, and stops once it's predicted to gain under 8 meV more (16 in r²SCAN, after its first step), so distances may be a few hundredths of an Å off its own minimum, or still the last one's. One k-point can split bonds that should be equal, by as much as 6% for a soft centre in a narrow gap, and so a splitting of that size doesn't show a real distortion. A guest's move off its site may be false too. Orbitals are Kohn–Sham ones at the supercell's one k-point, which misses the band edges, and count from that functional's own valence-band top with no correction for the cell's charge, so they aren't transition levels. The nearest atoms needn't all be bonded.", "host_band_edges_on_r²SCAN's_structure_with_the_mean_potentials_aligned": {"r²SCAN": {"valence_band_top_eV": 0.0, "conduction_band_bottom_eV": 2.83}, "HSE06": {"valence_band_top_eV": -0.73, "conduction_band_bottom_eV": 3.23}}, "host_static_permittivity_in_r²SCAN_principal_values": [23.8, 46.5, 46.5], "r²SCAN": {"moments_and_shares": "within VASP's atomic spheres", "nearest_atoms_of_the_replaced_atom_Å": {"O": [1.89, 1.89, 1.9, 2.13, 2.14, 2.14]}, "by_charge": {"+2": {"is_settled": false, "nearest_atoms_Å": {"O": [2.01, 2.04, 2.04, 2.04, 2.05, 2.09]}, "guest_off_its_site_Å": 0.13, "largest_move_of_a_host_atom_Å": 0.78, "the_cell's_moment_μB": 0, "highest_filled_orbital": {"eV": -0.03}, "lowest_empty_orbital": {"eV": 1.83, "percent_on_the_guest": 46}}, "+1": {"nearest_atoms_Å": {"O": [2.0, 2.0, 2.0, 2.01, 2.06, 2.07]}, "guest_off_its_site_Å": 0.12, "largest_move_of_a_host_atom_Å": 0.16, "the_cell's_moment_μB": 1, "moment_on_the_guest_μB": 0.19, "highest_filled_orbital": {"eV": -0.07, "percent_on_the_guest": 10}, "lowest_empty_orbital": {"eV": 0.06, "percent_on_the_guest": 23}}, "0": {"no_atom_moved_in_this_functional": true, "nearest_atoms_Å": {"O": [2.02, 2.02, 2.03, 2.05, 2.05, 2.05]}, "guest_off_its_site_Å": 0.13, "largest_move_of_a_host_atom_Å": 0.09, "the_cell's_moment_μB": 0, "highest_filled_orbital": {"eV": -0.08}, "lowest_empty_orbital": {"eV": 1.91, "percent_on_the_guest": 46}}, "-1": {"no_atom_moved_in_this_functional": true, "nearest_atoms_Å": {"O": [2.04, 2.05, 2.07, 2.08, 2.2, 2.2]}, "guest_off_its_site_Å": 0.13, "largest_move_of_a_host_atom_Å": 0.23, "the_cell's_moment_μB": 1, "moment_on_the_guest_μB": 0.62, "highest_filled_orbital": {"eV": 0.95, "percent_on_the_guest": 46}, "lowest_empty_orbital": {"eV": 1.83, "percent_on_the_guest": 48}}, "-2": {"nearest_atoms_Å": {"O": [2.18, 2.18, 2.18, 2.19, 2.19, 2.19]}, "guest_off_its_site_Å": 0.11, "largest_move_of_a_host_atom_Å": 0.23, "the_cell's_moment_μB": 2, "moment_on_the_guest_μB": 1.32, "highest_filled_orbital": {"eV": 0.94, "percent_on_the_guest": 48}, "lowest_empty_orbital": {"eV": 2.64, "percent_on_the_guest": 52}}, "-3": {"nearest_atoms_Å": {"O": [2.17, 2.21, 2.21, 2.23, 2.27, 2.31]}, "guest_off_its_site_Å": 0.07, "largest_move_of_a_host_atom_Å": 0.31, "the_cell's_moment_μB": 1, "moment_on_the_guest_μB": 0.85, "highest_filled_orbital": {"eV": 2.55, "percent_on_the_guest": 58}, "lowest_empty_orbital": {"eV": 2.96, "percent_on_the_guest": 14}}, "-4": {"nearest_atoms_Å": {"O": [2.16, 2.18, 2.19, 2.33, 2.35, 2.4]}, "guest_off_its_site_Å": 0.07, "largest_move_of_a_host_atom_Å": 0.32, "the_cell's_moment_μB": 0, "highest_filled_orbital": {"eV": 2.65, "percent_on_the_guest": 61}, "lowest_empty_orbital": {"eV": 3.1, "percent_on_the_guest": 6}}}}, "HSE06": {"moments_and_shares": "Hirshfeld's and Voronoi's, in our DFT code", "nearest_atoms_of_the_replaced_atom_Å": {"O": [1.85, 1.85, 1.86, 2.18, 2.19, 2.19]}, "by_charge": {"+2": {"is_settled": false, "nearest_atoms_Å": {"O": [1.97, 2.01, 2.02, 2.04, 2.04, 2.09]}, "guest_off_its_site_Å": 0.17, "largest_move_of_a_host_atom_Å": 0.81, "the_cell's_moment_μB": 0, "highest_filled_orbital": {"eV": -0.09, "percent_on_the_guest": 6}, "lowest_empty_orbital": {"eV": 3.11, "percent_on_the_guest": 44}}, "0": {"is_settled": false, "nearest_atoms_Å": {"O": [1.98, 1.99, 2.0, 2.06, 2.07, 2.07]}, "guest_off_its_site_Å": 0.18, "largest_move_of_a_host_atom_Å": 0.09, "the_cell's_moment_μB": 0, "highest_filled_orbital": {"eV": -0.12, "percent_on_the_guest": 11}, "lowest_empty_orbital": {"eV": 3.22, "percent_on_the_guest": 42}}, "-2": {"is_settled": false, "nearest_atoms_Å": {"O": [2.18, 2.18, 2.19, 2.2, 2.2, 2.21]}, "guest_off_its_site_Å": 0.15, "largest_move_of_a_host_atom_Å": 0.26, "the_cell's_moment_μB": 2, "moment_on_the_guest_μB": 1.37, "highest_filled_orbital": {"eV": 0.7, "percent_on_the_guest": 40}, "lowest_empty_orbital": {"eV": 3.94, "percent_on_the_guest": 48}}, "-3": {"is_settled": false, "nearest_atoms_Å": {"O": [2.19, 2.2, 2.25, 2.28, 2.34, 2.37]}, "guest_off_its_site_Å": 0.11, "largest_move_of_a_host_atom_Å": 0.42, "the_cell's_moment_μB": 1, "moment_on_the_guest_μB": 0.79, "highest_filled_orbital": {"eV": 2.41, "percent_on_the_guest": 66}, "lowest_empty_orbital": {"eV": 4.35, "percent_on_the_guest": 4}}}}, "DD-RSH-CAM": {"moments_and_shares": "Hirshfeld's and Voronoi's, in our DFT code", "nearest_atoms_of_the_replaced_atom_Å": {"O": [1.84, 1.84, 1.85, 2.19, 2.2, 2.2]}, "by_charge": {"+2": {"is_settled": false, "nearest_atoms_Å": {"O": [1.95, 2.0, 2.01, 2.05, 2.05, 2.1]}, "guest_off_its_site_Å": 0.17, "largest_move_of_a_host_atom_Å": 0.8, "the_cell's_moment_μB": 0, "highest_filled_orbital": {"eV": -0.12, "percent_on_the_guest": 1}, "lowest_empty_orbital": {"eV": 4.08, "percent_on_the_guest": 45}}, "0": {"is_settled": false, "nearest_atoms_Å": {"O": [1.97, 1.97, 1.98, 2.07, 2.08, 2.08]}, "guest_off_its_site_Å": 0.18, "largest_move_of_a_host_atom_Å": 0.09, "the_cell's_moment_μB": 0, "highest_filled_orbital": {"eV": -0.15, "percent_on_the_guest": 1}, "lowest_empty_orbital": {"eV": 4.21, "percent_on_the_guest": 42}}, "-2": {"is_settled": false, "nearest_atoms_Å": {"O": [2.2, 2.21, 2.21, 2.22, 2.22, 2.23]}, "guest_off_its_site_Å": 0.14, "largest_move_of_a_host_atom_Å": 0.3, "the_cell's_moment_μB": 2, "moment_on_the_guest_μB": 1.46, "highest_filled_orbital": {"eV": 0.17, "percent_on_the_guest": 28}, "lowest_empty_orbital": {"eV": 5.09, "percent_on_the_guest": 43}}, "-3": {"is_settled": false, "nearest_atoms_Å": {"O": [2.22, 2.24, 2.26, 2.31, 2.36, 2.38]}, "guest_off_its_site_Å": 0.12, "largest_move_of_a_host_atom_Å": 0.45, "the_cell's_moment_μB": 1, "moment_on_the_guest_μB": 0.83, "highest_filled_orbital": {"eV": 2.27, "percent_on_the_guest": 67}, "lowest_empty_orbital": {"eV": 5.42, "percent_on_the_guest": 2}}}}}, "structure": {"host": {"relaxed_in": "r²SCAN", "relaxed_by": "our DFT code", "cell": {"a": 5.68, "c": 6.994}, "sites": [["Ba", "3a", 0, 0, 0], ["Ti", "3a", 0, 0, 0.4865], ["O", "9b", 0.1634, 0.8366, 0.3496]], "starting_structure": "a measured one from the Crystallography Open Database"}, "defect_in_r²SCAN": {"supercell_vectors_Å": [[-5.68, 6.558, -4.663], [2.84, 8.198, 4.663], [5.68, 6.558, -4.663]], "the_16_nearest_atoms_from_the_guest_by_charge_Å": {"+2, not settled": [["O", -1.41, -0.82, -1.17], ["O", 1.45, -0.85, -1.15], ["O", 0.04, 1.66, -1.19], ["O", -1.43, 0.83, 1.2], ["O", -0.01, -1.66, 1.19], ["O", 1.47, 0.84, 1.22], ["Ba", -2.81, -1.66, 1.1], ["Ba", -0.07, 0.03, 3.44], ["Ba", 0.09, 3.23, 1.2], ["Ba", -2.84, 1.53, -1.21], ["Ba", 0.0, -3.25, -1.17], ["Ba", 2.83, -1.65, 1.12], ["Ba", 2.86, 1.6, -1.19], ["Ba", -0.02, -0.03, -3.49], ["Ti", 2.73, -1.59, -2.4], ["Ti", -2.86, 1.46, 2.39]], "+1": [["O", 0.0, 1.65, -1.13], ["O", 1.41, -0.82, -1.15], ["O", -0.01, -1.61, 1.19], ["O", -1.42, -0.81, -1.17], ["O", -1.44, 0.85, 1.21], ["O", 1.45, 0.84, 1.22], ["Ba", -2.82, -1.63, 1.12], ["Ba", 2.82, -1.63, 1.13], ["Ba", 0.0, -3.24, -1.18], ["Ba", -2.82, 1.61, -1.18], ["Ba", 2.82, 1.62, -1.18], ["Ba", 0.01, 0.02, 3.48], ["Ba", 0.0, 3.29, 1.15], ["Ba", 0.0, -0.01, -3.49], ["Ti", -2.88, 1.66, 2.25], ["Ti", 2.89, 1.67, 2.26]], "0": [["O", -1.42, -0.82, -1.18], ["O", 1.42, -0.84, -1.17], ["O", 0.0, 1.65, -1.18], ["O", 1.43, 0.83, 1.2], ["O", -1.44, 0.84, 1.19], ["O", 0.0, -1.67, 1.2], ["Ba", 2.82, -1.64, 1.12], ["Ba", -0.01, -0.01, 3.45], ["Ba", -0.01, 3.27, 1.11], ["Ba", -2.83, -1.65, 1.11], ["Ba", 2.81, 1.62, -1.2], ["Ba", -2.82, 1.61, -1.2], ["Ba", -0.01, -3.25, -1.2], ["Ba", -0.01, -0.01, -3.49], ["Ti", 2.87, 1.66, 2.23], ["Ti", -2.88, 1.64, 2.24]], "-1": [["O", -1.43, -0.83, -1.19], ["O", 1.44, 0.84, 1.2], ["O", 1.45, -0.86, -1.2], ["O", -1.46, 0.85, 1.21], ["O", -0.01, 1.8, -1.26], ["O", 0.0, -1.78, 1.3], ["Ba", 2.81, -1.64, 1.13], ["Ba", -2.82, -1.64, 1.12], ["Ba", 2.8, 1.62, -1.2], ["Ba", -0.01, -0.01, 3.45], ["Ba", -0.01, 3.28, 1.11], ["Ba", -0.02, -3.25, -1.19], ["Ba", -2.82, 1.62, -1.19], ["Ba", -0.02, 0.0, -3.5], ["Ti", 2.85, 1.66, 2.24], ["Ti", -2.87, 1.65, 2.24]], "-2": [["O", 1.55, -0.9, -1.25], ["O", -1.54, -0.9, -1.25], ["O", -1.52, 0.88, 1.3], ["O", 0.0, 1.79, -1.25], ["O", 1.52, 0.9, 1.29], ["O", 0.01, -1.77, 1.29], ["Ba", -2.81, -1.63, 1.12], ["Ba", -0.01, -3.24, -1.17], ["Ba", 2.82, -1.61, 1.14], ["Ba", -2.81, 1.63, -1.17], ["Ba", 0.01, 0.01, 3.46], ["Ba", 2.82, 1.62, -1.18], ["Ba", -0.01, 3.27, 1.13], ["Ba", -0.01, 0.02, -3.49], ["Ti", -2.88, 1.66, 2.26], ["Ti", 2.87, 1.68, 2.25]], "-3": [["O", -0.01, 1.79, -1.22], ["O", -1.61, -0.91, -1.2], ["O", 0.01, -1.77, 1.34], ["O", 1.65, -0.93, -1.19], ["O", 1.51, 0.94, 1.41], ["O", -1.53, 0.91, 1.47], ["Ba", 0.0, -3.21, -1.12], ["Ba", 0.0, 0.02, -3.42], ["Ba", -2.8, 1.63, -1.11], ["Ba", 2.81, 1.61, -1.13], ["Ba", -2.8, -1.6, 1.17], ["Ba", 2.81, -1.6, 1.18], ["Ba", -0.02, 3.25, 1.19], ["Ba", 0.0, 0.02, 3.49], ["Ti", -0.02, 3.27, -2.34], ["Ti", -2.81, -1.63, -2.38]], "-4": [["O", -0.01, 1.87, -1.09], ["O", 1.63, -1.02, -1.05], ["O", -1.63, -1.0, -1.05], ["O", 1.5, 0.86, 1.56], ["O", -1.53, 0.83, 1.57], ["O", -0.01, -1.83, 1.55], ["Ba", -0.01, -0.02, -3.3], ["Ba", 2.77, 1.58, -1.0], ["Ba", -2.79, 1.58, -0.99], ["Ba", -0.01, -3.25, -0.99], ["Ba", -0.02, 3.19, 1.3], ["Ba", 2.77, -1.63, 1.31], ["Ba", -2.79, -1.65, 1.3], ["Ba", 0.0, -0.04, 3.61], ["Ti", -0.02, 3.26, -2.24], ["Ti", 2.81, -1.66, -2.27]]}}}, "notes": {"on all the methods": ["Charges from +2 to −4 were calculated, in a supercell of 60 atoms whose images lie 9.8 Å apart. There, at one mean-value k-point, away from Γ, VASP relaxed 116 defect structures with PBEsol, and then, with r²SCAN, the best at each charge that the defect held. A relaxation stops, often at its first step in the second functional, once it is predicted to gain under 4 meV more in the first or 8 meV in the second (16 after its first step), and that gain is counted. One that runs out of steps may have up to 50 meV left. The size correction (after Kumagai and Oba) uses a static permittivity of 24 to 47 by axis. Of the structures in PBEsol, 68 began from random distortions, at charges of +2, +1, 0, −1, −2, −3 and −4, and two of these came to no usable end. Where PBEsol left other forms near the best there, the lowest few were relaxed in r²SCAN too. Last, at +2, nine in PBEsol began with two of the host's O atoms joined, which led to a lower state at a charge of +2. That stage, with its finds carried to nearby charges, lowered the first supercell's own state by 0.50 eV at +2.", "With r²SCAN, VASP also ran the states that are stable or nearly so in a larger supercell, of 130 atoms whose images lie 12.7 Å apart, but at a charge of −4, a filled level lies too near an empty one there to be sure that it holds its electrons. So they all keep the first cell's energies, of which that state's is less sure than usual.", "Only the nearest neighbours are listed, so longer bonds may be left out.", "Every value leaves out spin–orbit coupling, which in r²SCAN hardly changes the host's gap.", "The host was relaxed with its symmetry kept. On a coarser k-mesh that both codes took, VASP's gap with the supercell's PAW files differs from our DFT code's in HSE06 by −0.079 eV (−2.0%), and in DD-RSH-CAM by −0.089 eV (−1.8%). The conduction-band bottom is set by our DFT code's gap, so depths below it from VASP's cells would change by as much against VASP's own.", "DD-RSH-CAM's share of exact exchange comes from the electronic permittivity in r²SCAN, and wasn't made self-consistent. Fitted to the screening in the random-phase approximation on r²SCAN's bands, its inverse range is 1.46 Å⁻¹.", "The search can still miss a lower structure. In 91 settled defects of a random sample, twelve further random starting structures at each charge that they held lowered the least energy at some Fermi level by over 0.1 eV in 11, in r²SCAN's first supercell. The median of those falls was 0.4 eV (17% of the gap), and the largest 1.9 eV. Counting unstable charges too, 27 of 424 states fell by over 0.1 eV. This record's values include no such further random structures.", "To scale any error here, 0.1 eV is 2.5% of this crystal's gap in HSE06. The tests and other runs of ours that the methods' notes cite mostly used earlier builds of the programs."], "on r²SCAN": ["In r²SCAN the two codes differ on the level (+2/+1) by 0.20 eV, or 5% of the gap.", "Aligned by the mean electrostatic potential, HSE06's valence-band top lies 0.73 eV below r²SCAN's, and its conduction-band bottom 0.41 eV above r²SCAN's, whose gap is 2.83 eV with the supercell's settings. Unless it is said below, a deep level stays put while those edges move, so its depth changes by that edge's shift.", "At a charge of −2, with two unpaired electrons and 63% of the atoms' spin on one Pd, it has 6 O at 2.19 Å, where Ti had 6 O at 1.87 to 2.16 Å. At a charge of −3, with one unpaired electron and 65% of the atoms' spin on one Pd, it has 6 O at 2.17 to 2.31 Å, where Ti had 6 O at 1.87 to 2.16 Å. At a charge of −1, with one unpaired electron and 59% of the atoms' spin on one Pd, it has 6 O at 2.04 to 2.20 Å, where Ti had 6 O at 1.87 to 2.16 Å. At a charge of 0, it has 6 O at 2.02 to 2.05 Å, where Ti had 6 O at 1.87 to 2.16 Å. At a charge of −4, it has 6 O at 2.16 to 2.40 Å, where Ti had 6 O at 1.87 to 2.16 Å.", "At a charge of −1 the defect can capture a hole from the valence-band top, which frees 2.08 eV. The atoms then move, by 1.3 amu^½ Å in mass-weighted distance, and give 0.84 eV to phonons, so the emission peaks at 1.24 eV. Of that relaxation, 0.26 eV is the correction for the cell's size, mostly for the ions' polarisation beyond it. The motion and its forces are only those within the cell. By the forces that set off that motion, the phonons' mean energy is 68 meV, and so the Huang–Rhys factor is 12. That makes the band 0.56 eV wide at half its height in the cold, and 0.60 eV at 300 K. The two states' parabolas cross 0.46 eV up, which is the classical barrier to capture without light. Any error in HSE06's gap passes into these energies. Stiff modes rule the phonons' mean energy, so the Huang–Rhys factor is a lower bound. This isn't the light of a transition within Pd's own d or f shells, which wasn't calculated. The hole is taken from its band's edge, though by this method it first traps itself in this crystal, by 0.28 eV, which would lower the zero-phonon line by as much. In our tests of an earlier version of this method in GaN, emission peaks were 0.15 to 0.9 eV too low, or 4 to 26% of its gap.", "Where Pd has a partly filled d or f shell, its levels are less sure, since r²SCAN misplaces such a shell. That near the conduction-band bottom, and at so high a charge, (−3/−4) may not lie in the gap at all, given the error of the correction for the cell's size. No sure result came of the search for a distortion that traps a hole at a charge of −4, so a lower state at a charge of −3 may have been missed.", "At a charge of +2, some of the holes are in a bond between the host's own O atoms. In r²SCAN the lowest such bond that we found in the perfect crystal, calculated likewise, has its own level (+2/0) 0.36 eV above the valence-band top. The defect's state in r²SCAN lies about as low as it would with such holes in such bonds far away (by that bond's energy in the first supercell), so they are taken as the host's, and that method counts no charge from +2 up. Whether a charge more positive than +1 is stable isn't known, since that turns on an energy that this method can't give.", "These numbers aren't settled, and are only for information. With the Fermi level at the valence-band top, the formation energy came out at −0.18 eV at a charge of +2. Counted from the valence-band top, the runs put the level (+2/+1) at 0.03 eV.", "O₂ is taken as no richer than at 1000 K and 1 bar, and all else is at 0 K. With the Fermi level less than 0.15 eV above the valence-band top, or less than 1.60 eV below the conduction-band bottom, its energy is below zero, so it would form until it had pushed the Fermi level back.", "The level (+1/0) lies inside r²SCAN's own valence band, and would leave the gap if it moved with that edge to HSE06's. The level (−3/−4) lies inside r²SCAN's own conduction band, and would leave the gap if it moved with that edge to HSE06's. By this method, the last electron at a charge of −4 is bound hardly more deeply, if at all, than one that traps itself in the perfect crystal, which gains 0.26 eV with its self-interaction avoided. So it may belong or pass to the host, and that charge may not be stable. The charge −1 is stable by only 0.01 eV, which is within this method's error, so it may not be stable at all. Its structure at a charge of +1 isn't described here, and may differ by bonds that are broken or made. In such a compound of Ti, HSE06's gap may be too wide as well as too narrow, and the levels' depths err with it. The edges' error also passes into the formation energies of charged states, and of those with a shallow or localised carrier.", "The chemical potentials rest on energies at 0 K in r²SCAN, by our DFT code, of the elements, the host and any competing phases, each relaxed within its symmetry and searched for lower magnetic states in small cells. Those phases were picked from lists of known and predicted crystals by earlier calculations and learned potentials' estimates, so one may have been missed. Unmeasured cells that seem to be only the host with a little of the guest weren't counted.", "The potentials depend on a compound of which our lists have no measured structure. If it isn't really so stable, the defect would usually cost less."], "on HSE06": ["Our DFT code then relaxed the perfect cell and eight of the defect's structures in HSE06, on the same lattice. The perfect cell's atoms moved by up to 0.04 Å, which gained 0.23 eV, and the defect's structures were given the same moves beforehand. The valence-band top and the gap of 4.16 eV are HSE06's by our DFT code for the crystal's own cell, whose atoms were relaxed likewise, but on a k-mesh and with its symmetry kept. That widened the gap by 0.20 eV.", "At a charge of +2, some of the holes are in a bond between the host's own O atoms. In HSE06 the lowest such bond that we found in the perfect crystal, calculated likewise, has its own level (+2/0) 0.62 eV above the valence-band top. The defect's state in HSE06 lies about as low as it would with such holes in such bonds far away (by that bond's energy in the first supercell), so they are taken as the host's, and that method counts no charge from +2 up. Whether a charge more positive than 0 is stable isn't known.", "At each structure's end our DFT code searched for a lower electronic state, with the net spin free. The atoms were held in that search, so it can miss a state that is lower only once they have moved. For the states that count it found none more than 0.03 eV lower.", "As the Fermi level rises through the gap, the defect's charge seems to go from +2 to 0, then −2, then −3. (+2/0) isn't settled, and came out 0.62 eV above the valence-band top and 3.54 eV below the conduction-band bottom. It takes more than one electron at once (negative U), and there the charge +1 lies 0.20 eV higher. (0/−2) lies 1.86 eV above the valence-band top and 2.29 eV below the conduction-band bottom. It takes more than one electron at once, but there the charge −1 lies 0.02 eV higher, so near that a negative U isn't shown. (−2/−3) lies 3.36 eV above the valence-band top and 0.80 eV below the conduction-band bottom.", "Counting from the valence-band top, the study from r²SCAN's energies, in HSE06's gap of 3.96 eV on r²SCAN's structure, has (+2/+1) at 0.03 eV; (+1/0) at 0.69 eV; (0/−1) at 2.08 eV; (−1/−2) at 2.10 eV; (−2/−3) at 3.48 eV; (−3/−4) at 3.85 eV. Not all of that study's levels are settled.", "At a charge of −2, with two unpaired electrons and 68% of the atoms' spin on one Pd, it has 6 O at 2.18 to 2.21 Å, where Ti had 6 O at 1.83 to 2.22 Å. At a charge of −3, with one unpaired electron and 75% of the atoms' spin on one Pd, it has 6 O at 2.19 to 2.37 Å, where Ti had 6 O at 1.83 to 2.22 Å. At a charge of 0, it has 6 O at 1.98 to 2.07 Å, where Ti had 6 O at 1.83 to 2.22 Å. At a charge of +2, it has 6 O at 1.97 to 2.09 Å, where Ti had 6 O at 1.83 to 2.22 Å, and one O atom has moved 0.8 Å off its site, and two O have formed a bond of 1.47 Å.", "The defect's own relaxation in HSE06 gained 0.20 eV at +2, 0.22 eV at +1, 0.05 eV at 0, 0.06 eV at −1, 0.10 eV at −2, 0.21 eV at −3 and 0.41 eV at −4.", "The following capture's numbers are only for information, and aren't settled, since one of its two states isn't counted as stable. At a charge of 0 the defect can capture an electron from the conduction-band bottom, which frees 2.28 eV. The atoms then move, by 1.6 amu^½ Å in mass-weighted distance, and give 1.35 eV to phonons, so the emission peaks at 0.92 eV. Of that relaxation, 0.39 eV is the correction for the cell's size, mostly for the ions' polarisation beyond it. The motion and its forces are only those within the cell. By the forces that set off that motion, the phonons' mean energy is 72 meV, and so the Huang–Rhys factor is 19. That makes the band 0.73 eV wide at half its height in the cold, and 0.78 eV at 300 K. The two states' parabolas cross 0.16 eV up, which is the classical barrier to capture without light. Any error in HSE06's gap passes into these energies. This capture is at the level (0/−1), 1.88 eV above the valence-band top and 2.28 eV below the conduction-band bottom. That isn't among the levels above, since the state at a charge of −1 misses being stable by 0.02 eV where it comes nearest. In that state, with one unpaired electron and 63% of the atoms' spin on one Pd, it has 6 O at 2.01 to 2.23 Å, where Ti had 6 O at 1.83 to 2.22 Å.", "Where Pd has a partly filled d or f shell, its levels are less sure, since its starting structures and spins come from semilocal functionals, and a hybrid too can misplace such a shell. No sure result came of the search for a distortion that traps a hole at a charge of −4, so a lower state at a charge of −3 may have been missed.", "In such a compound of Ti, HSE06's gap may be too wide as well as too narrow, and the levels' depths err with it."], "on DD-RSH-CAM": ["Our DFT code then relaxed the perfect cell and eight of the defect's structures in DD-RSH-CAM, on the same lattice. The perfect cell's atoms moved by up to 0.04 Å, which gained 0.33 eV, and the defect's structures were given the same moves beforehand. The valence-band top and the gap of 5.19 eV are DD-RSH-CAM's by our DFT code for the crystal's own cell, whose atoms were relaxed likewise, but on a k-mesh and with its symmetry kept. That widened the gap by 0.26 eV. DD-RSH-CAM's share of exact exchange falls from 100% at short range to 19% at long range, which is the inverse of the crystal's electronic permittivity, and is half way between at 0.3 Å. Where a band edge is made of d levels whose shell isn't full, DD-RSH-CAM's gap can be far too wide: by 1 to 3 eV in the monoxides from MnO to NiO (Liu et al., 2020, J. Phys.: Condens. Matter 32, 015502). In our tests it is 0.7 eV too wide in TiO₂, whose shell is empty, and in LiCoO₂, whose cobalt has no moment, it is 6.5 eV where HSE06 gives 4.2.", "At a charge of +2, some of the holes are in a bond between the host's own O atoms. In DD-RSH-CAM the lowest such bond that we found in the perfect crystal, calculated likewise, has its own level (+2/0) 1.25 eV above the valence-band top. The defect's state in DD-RSH-CAM lies 0.06 eV higher than it would with such holes in such bonds far away (by that bond's energy in the first supercell), so they are taken as the host's, and that method counts no charge from +2 up. Whether a charge more positive than 0 is stable isn't known.", "At each structure's end our DFT code searched for a lower electronic state, with the net spin free. The atoms were held in that search, so it can miss a state that is lower only once they have moved. For the states that count it found none more than 0.03 eV lower.", "As the Fermi level rises through the gap, the defect's charge seems to go from +2 to 0, then −2, then −3. (+2/0) isn't settled, and came out 1.25 eV above the valence-band top and 3.94 eV below the conduction-band bottom. It takes more than one electron at once (negative U), and there the charge +1 lies 0.11 eV higher. (0/−2) lies 2.02 eV above the valence-band top and 3.17 eV below the conduction-band bottom. It takes more than one electron at once, but there the charge −1 lies 0.09 eV higher, so near that a negative U isn't shown. (−2/−3) lies 3.97 eV above the valence-band top and 1.22 eV below the conduction-band bottom.", "Counting from the valence-band top, the study from r²SCAN's energies, in HSE06's gap of 4.0 eV, has (+2/+1) at 0.03 eV; (+1/0) at 0.69 eV; (0/−1) at 2.08 eV; (−1/−2) at 2.10 eV; (−2/−3) at 3.48 eV; (−3/−4) at 3.85 eV. That puts (+2/+1) 3.93 eV, (+1/0) 3.27 eV, (0/−1) 1.87 eV, (−1/−2) 1.86 eV, (−2/−3) 0.48 eV and (−3/−4) 0.11 eV below HSE06's conduction-band bottom. Not all of that study's levels are settled.", "At a charge of −2, with two unpaired electrons and 71% of the atoms' spin on one Pd, it has 6 O at 2.20 to 2.23 Å, where Ti had 6 O at 1.82 to 2.22 Å. At a charge of −3, with one unpaired electron and 78% of the atoms' spin on one Pd, it has 6 O at 2.22 to 2.38 Å, where Ti had 6 O at 1.82 to 2.22 Å. At a charge of 0, it has 6 O at 1.97 to 2.08 Å, where Ti had 6 O at 1.82 to 2.22 Å. At a charge of +2, it has 6 O at 1.95 to 2.10 Å, where Ti had 6 O at 1.82 to 2.22 Å, and 2 O atoms have moved 0.6 to 0.8 Å off their sites, and two O have formed a bond of 1.46 Å.", "The defect's own relaxation in DD-RSH-CAM gained 0.28 eV at +2, 0.43 eV at +1, 0.07 eV at 0, 0.09 eV at −1, 0.16 eV at −2, 0.36 eV at −3 and 0.79 eV at −4.", "The following capture's numbers are only for information, and aren't settled, since one of its two states isn't counted as stable. At a charge of 0 the defect can capture an electron from the conduction-band bottom, which frees 3.08 eV. The atoms then move, by 1.8 amu^½ Å in mass-weighted distance, and give 1.57 eV to phonons, so the emission peaks at 1.51 eV. Of that relaxation, 0.42 eV is the correction for the cell's size, mostly for the ions' polarisation beyond it. The motion and its forces are only those within the cell. By the forces that set off that motion, the phonons' mean energy is 73 meV, and so the Huang–Rhys factor is 21. That makes the band 0.80 eV wide at half its height in the cold, and 0.85 eV at 300 K. The two states' parabolas cross 0.36 eV up, which is the classical barrier to capture without light. Any error in DD-RSH-CAM's gap passes into these energies. This capture is at the level (0/−1), 2.11 eV above the valence-band top and 3.08 eV below the conduction-band bottom. That isn't among the levels above, since the state at a charge of −1 misses being stable by 0.09 eV where it comes nearest. In that state, with one unpaired electron and 68% of the atoms' spin on one Pd, it has 6 O at 2.01 to 2.25 Å, where Ti had 6 O at 1.82 to 2.22 Å.", "Where Pd has a partly filled d or f shell, its levels are less sure, since its starting structures and spins come from semilocal functionals, and a hybrid too can misplace such a shell. No sure result came of the search for a distortion that traps a hole at a charge of −4, so a lower state at a charge of −3 may have been missed."]}, "run_times": ["HSE06 single point, with a search for lower states, in our DFT code, 2 runs (60 atoms): 247 to 907 s each on 8 vCPUs (AMD EPYC, Intel Xeon).", "HSE06 relaxation, with a search for lower states, in our DFT code, 9 runs (60 atoms): 240 to 1,750 s each on 8 vCPUs (AMD EPYC, Intel Xeon).", "HSE06 band edges of the host in our DFT code (5 atoms): 7 s on 16 vCPUs (AMD EPYC).", "HSE06 relaxation of the host's own cell in our DFT code (5 atoms): 13 s on 8 vCPUs (AMD EPYC).", "HSE06 band edges of the host in our DFT code (5 atoms): 16 s on 8 vCPUs (Intel Xeon).", "DD-RSH-CAM single point, with a search for lower states, in our DFT code, 2 runs (60 atoms): 341 to 872 s each on 8 vCPUs (AMD EPYC).", "DD-RSH-CAM relaxation, with a search for lower states, in our DFT code, 9 runs (60 atoms): 403 to 4,873 s each on 8 vCPUs (AMD EPYC, Intel Xeon).", "DD-RSH-CAM band edges of the host in our DFT code (5 atoms): 13 s on 16 vCPUs (AMD EPYC).", "DD-RSH-CAM relaxation of the host's own cell in our DFT code (5 atoms): 23 s on 8 vCPUs (AMD EPYC).", "DD-RSH-CAM band edges of the host in our DFT code (5 atoms): 83 s on 8 vCPUs (Intel Xeon).", "HSE06 single point of a reference in our DFT code, 2 runs (1 to 2 atoms): 21 to 37 s each on 8 vCPUs (AMD EPYC).", "r²SCAN single point, with a search for lower states, in our DFT code, 8 runs (60 atoms): 25 to 189 s each on 8 vCPUs (AMD EPYC, Intel Xeon).", "r²SCAN single point of a reference in our DFT code, 2 runs (1 to 2 atoms): 3 to 6 s each on 8 vCPUs (AMD EPYC).", "G₀W₀ of the host in our DFT code (5 atoms): 6 s on 16 vCPUs (AMD EPYC).", "G₀W₀ of a doped supercell in our DFT code, 3 runs (60 atoms): 50 to 154 s each on 16 vCPUs (AMD EPYC, Intel Xeon)."]}